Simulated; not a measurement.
{"formula": "CaGe(BO3)2", "space_group": "R-3", "property": "point defect", "of": {"defect": "Sb on Ge's site"}, "method": {"name": "HSE06 supercell at one k-point, with the atoms held where r²SCAN left them after a search in PBEsol, and corrected for its size", "program": "VASP 6.6.1, with our DFT code for the band gap and the permittivities, and pydefect 0.10.1 for the correction"}, "notes": ["Charges from +1 to −1 were calculated, in a supercell of 110 atoms whose images lie 10.8 Å apart. There, at one mean-value k-point, away from Γ, VASP relaxed ten defect structures with PBEsol, and then, with r²SCAN, the best at each charge that the defect held. A relaxation stops, often at its first step in the second functional, once it is predicted to gain under 4 meV more in the first or 8 meV in the second, and that gain is counted. One that runs out of steps may have up to 50 meV left. The size correction (after Kumagai and Oba) uses a static permittivity of 7.5 to 9.4 by axis.", "Only the nearest neighbours are listed, so longer bonds may be left out.", "The remaining notes are on the crystal's structure and ground state.", "The gap in r²SCAN is typically 20 to 30% too narrow, by our tests."], "caution": "Some of these results are doubtful; see the notes after them.", "values": {"host_band_gap_eV": 6.7, "stable_charges": [1, -1], "transition_levels": [{"charges": "+1/-1", "above_valence_band_eV": 4.48, "below_conduction_band_eV": 2.22}]}, "structure": {"cell": {"a": 4.708, "c": 15.637}, "sites": [["Ca", "3a", 0, 0, 0], ["Ge", "3b", 0, 0, 0.5], ["B", "6c", 0, 0, 0.2335], ["O", "18f", 0.0207, 0.4013, 0.9042]], "relaxed_in": "r²SCAN", "starting_structure": "a calculated one, made by putting other elements into a structure from the Materials Project or the Crystallography Open Database and relaxing it with the learned potential PET-OMat"}, "ground_state": {"method": "r²SCAN", "program": "our DFT code", "energy_above_hull_meV_per_atom": 6, "magnetic_order": "none"}, "notes_on_the_results": {"notes": ["VASP then ran HSE06 on three of the defect's structures and on the perfect cell, with the atoms held. Those are the states that were stable in r²SCAN or might become so, and the hybrid hasn't tested any other charge. The valence-band top is the perfect cell's highest level, moved by r²SCAN's step from its k-point to the true top, and the gap of 6.7 eV is HSE06's by our DFT code.", "As the Fermi level rises through the gap, the defect's charge goes from +1 to −1. (+1/−1) lies 4.48 eV above the valence-band top and 2.22 eV below the conduction-band bottom. It takes more than one electron at once (negative U), and there the charge 0 lies 0.34 eV higher.", "Counting from the valence-band top, the study from r²SCAN's energies, in the same gap, has (+1/−1) at 4.45 eV.", "At a charge of +1, it has 6 O at 1.97 Å, where Ge had 6 O at 1.89 Å. At a charge of −1, it has 6 O at 2.10 to 2.43 Å, where Ge had 6 O at 1.89 Å, and 2 O atoms have moved 0.6 to 0.7 Å away from the defect's site.", "HSE06 often makes so wide a gap too narrow, by a few tenths of an eV or, in the widest, by over 2 eV, so levels may lie further from one edge or both than is given, and one just inside the true gap may be missed."], "on_the_method": {"known_error": "Twenty donors' levels were 0.13 eV from measured ones on average, but the eight deeper than 0.1 eV were 0.3 off and the worst 1.2."}}, "run_times": {"this_property": ["Our DFT code, r²SCAN single point (10 atoms, 100 k-points): 3 s on 4 vCPUs (Intel Xeon 6975P-C).", "Our DFT code, HSE06 single point with band energies (10 atoms, 4×4×4 k-mesh, bands at 1 k-point): 20 s on 16 vCPUs (Intel Xeon).", "Our DFT code, r²SCAN single point with band energies (10 atoms, 196 k-points, bands at 4 k-points): 4 s on 4 vCPUs (AMD EPYC).", "Our DFT code, r²SCAN DFPT Γ-point phonons, permittivity and Born charges with their ground state (10 atoms, 100 k-points, further k-points of its own for the field's response): 17 s on 4 vCPUs (Intel Xeon 6975P-C).", "pydefect, finite-size charge corrections, 11 runs: 2 to 4 s each on 4 vCPUs (AMD EPYC), summing to 33 s.", "Its runs, timed or not, include those on the perfect crystal, and the semilocal search for the defect's structures."]}}